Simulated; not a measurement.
{"subject": "Diffusion of one Pd adatom on Ag(100)", "series": ["Adatoms on Ag(100), in which the adatom changes", "Pd adatoms on metals' fcc (100) faces, in which the substrate's metal changes"], "substrate": "The cell has Ag₈₀ and one adatom, in 11.53 × 11.53 Å at 90°, and is 23.7 Å high. It was cut from the fcc crystal (a = 4.077 Å in r²SCAN+rVV10), with close-packed rows along x, and its lowest 32 atoms are held. The clean slab was relaxed in each semilocal method, also from one random shake, which found nothing lower by over 0.02 eV. No other reconstruction was tried, whatever the real face does.", "method": {"r²SCAN+rVV10": "Plane-wave PAW in the DFT code, with a cutoff of 450 eV (the middle of a smooth one), 3 × 3 k-points centred on Γ, Gaussian smearing of 0.15 eV extrapolated to zero, and a dipole correction. Sites and saddles were run without spin, unless a test of each found a lower magnetic state. Each site and saddle is converged to 0.03 eV/Å on DFT's own forces, and each saddle's DFT curvature along its path is negative or nearly zero, unless a doubt says otherwise. Forces had an SCF tolerance of 1e-6 eV an atom, which is looser than the default. Each energy had the default, and the program's search for lower electronic states.", "PBEsol": "Converged in the same way at its own lattice constant (-0.6%), with a cutoff of 420 eV. Its points began at r²SCAN+rVV10's, and it had no search of its own for other sites or paths.", "RPBE": "Converged in the same way at its own lattice constant (+3.3%), with a cutoff of 420 eV. Its points began at r²SCAN+rVV10's, and it had no search of its own for other sites or paths.", "search": "The learned potential PET-MAD-S v1.6.0, corrected to this case's 13 r²SCAN+rVV10 points, proposed the structures. From 4 unlike places it found 1 site and traced 1 path between sites, and 2 exchanges with one surface atom, of which DFT followed the lowest if it came within about 0.6 eV of the hops. Every energy here is DFT's, but which sites a saddle joins, and the stability of each point in other directions, rest on that corrected potential.", "left_out": "The energies have no zero-point or thermal part, and no spin–orbit coupling. The cell is neutral, and the surface has no defects but those named."}, "known_errors": ["Against 87 measured barriers on flat faces, mostly of metals, r²SCAN+rVV10's median error is 26% (0.08 eV), more often too high than too low, which misses our mark of 20%. Between cases that share an adatom or a substrate and differ by over 0.1 eV, it has the right order in 169 of 186 pairs, with a mean error of 47% of the mean difference. The measurements have errors too, and those of different laboratories sometimes differ severalfold. On the 67 that all three have, the median errors are 25% in r²SCAN+rVV10, 26% in PBEsol and 19% in RPBE.", "Against 26 measured adsorption energies of metal atoms, nearly all on metals, r²SCAN+rVV10's median error is 26% (0.53 eV; always guessing the measured median gives 15%), and it binds too strongly in 21. That misses our mark of 10%.", "A harder search from other starts, begun on another potential, was made for 24 random cases of this sort. It changed none of 31 barriers by over 0.03 eV, and 2 more had a value in only one of the searches. Rearranged structures are only met by chance, and it met one over 0.1 eV below the usual search's lowest in 1 of those cases. In one its lowest site was 1.6 eV (20%) higher.", "In 15 random cases on flat metals, two more layers with a finer k-mesh and more vacuum changed barriers by a mean of 0.01 eV (2% of their mean size) and at most 0.03 eV, and adsorption energies by a mean of 0.04 eV (1% or less of their mean size) and at most 0.14 eV. In 1 case the larger cell gave no barrier. In one more the two cells' lowest sites were unlike structures, 2.8 eV apart.", "In 11 random cases on flat metals, a wider cell changed barriers by a mean of 0.01 eV (3% of their mean size) and at most 0.07 eV, and adsorption energies by a mean of 0.04 eV (1% of their mean size) and at most 0.11 eV. In one more the two cells' lowest sites were unlike structures, 1.1 eV apart."], "meanings": "An adsorption energy is from the clean slab and the free atom, and is negative where the atom binds. A barrier for hopping is the highest saddle on the lowest route that was found from the adatom's lowest site to a copy of it, less that site's energy. A structure counts as rearranged, and not as a site, if an atom of the slab has left its place, or if the adatom lies over 2 Å below where it would touch the slab from above (by covalent radii). In an exchange the adatom takes a surface atom's place, and that atom becomes the adatom. Its barrier also counts from the lowest site.", "energies_eV": {"barrier for hopping, in the easiest direction": {"r²SCAN+rVV10": 0.843, "PBEsol": 0.88, "RPBE": 0.7}, "barrier for exchange with a surface atom": {"r²SCAN+rVV10": 0.609, "PBEsol": 0.66, "RPBE": 0.49}, "adsorption energy": {"r²SCAN+rVV10": -3.5, "PBEsol": -3.441, "RPBE": -2.407}}, "agreement_between_methods": ["The barrier for hopping spans 0.180 eV among these 3 methods, or 22% of their mean size.", "The adsorption energy spans 1.093 eV among these 3 methods, or 35% of their mean size.", "Of the easiest hop and exchange, exchange is lower in r²SCAN+rVV10, PBEsol and RPBE.", "They agree on the sign of each energy that more than one of them gives."], "rates_per_second": {"about": "At 25, 100, 250 and 400 °C, for crossing one copy of that saddle from the site that its barrier counts from, by transition-state theory with no tunnelling or recrossing. Every method takes r²SCAN+rVV10's prefactors, which treat the adatom alone, on a held slab, as a quantum harmonic oscillator. The prefactors haven't been checked against measurements, and an error of 0.1 eV in a barrier changes a rate 49-fold at 25 °C and 5.6-fold at 400 °C.", "hopping, in the easiest direction": {"prefactor": "3.1e12, 3.1e12, 3.1e12, 3.1e12 (from vibrations of 3.3, 3.3 and 3.9 THz at the site, and 3.2 and 4.4 THz across the saddle)", "r²SCAN+rVV10": "1.7e-2, 1.3e1, 2.3e4, 1.5e6", "PBEsol": "4.1e-3, 4.0e0, 1.0e4, 7.9e5", "RPBE": "4.6e0, 1.1e3, 5.6e5, 1.8e7", "fastest_over_slowest": "1.1e3, 2.7e2, 54, 22"}, "exchange with a surface atom": {"prefactor": "3.1e12, 3.1e12, 3.1e12, 3.1e12 (assumed to be that for hopping in the easiest direction, so these rates may be tenfold off or more)", "r²SCAN+rVV10": "1.6e2, 1.8e4, 4.2e6, 8.5e7", "PBEsol": "2.2e1, 3.8e3, 1.4e6, 3.5e7", "RPBE": "1.6e4, 7.5e5, 5.9e7, 6.6e8", "fastest_over_slowest": "7.5e2, 2.0e2, 43, 19"}}, "routes_in_r²SCAN+rVV10": {"barrier for hopping, in the easiest direction": "Routes of this height span the whole plane. On the corrected potential one of them has 1 move, of 2.9 Å, and advances by (0.0, 2.9) Å.", "barrier for exchange with a surface atom": "On the corrected potential the Ag atom that is pushed out ends 3.9 Å from where the adatom was."}, "sites_and_saddles_in_r²SCAN+rVV10": {"lowest site": {"place": "a fourfold hollow", "nearest_neighbours_A": "4 Ag at 2.65", "height_over_the_clean_slab's_outermost_atom_A": 1.61, "most_displaced_atom_of_the_slab": "Ag, by 0.08 Å", "adatom's_Bader_charge_e": -0.21, "adatom's_Hirshfeld_moment_muB": 0.0, "change_in_the_work_function_eV": 0.0, "atoms_around_the_adatom_A": "Pd 0.00 0.00 0.00; Ag -1.50 -1.50 -1.60; Ag 1.50 -1.50 -1.60; Ag -1.50 1.50 -1.60; Ag 1.50 1.50 -1.60; Ag 0.00 0.00 -3.56"}, "saddle of the hop": {"energy_over_the_lowest_site_eV": 0.843, "place": "a bridge", "nearest_neighbours_A": "2 Ag at 2.56", "height_over_the_clean_slab's_outermost_atom_A": 1.89, "most_displaced_atom_of_the_slab": "Ag, by 0.18 Å", "adatom's_Bader_charge_e": -0.17, "adatom's_Hirshfeld_moment_muB": 0.0, "change_in_the_work_function_eV": -0.02, "adatom's_rough_share_of_the_motion_along_the_path": 0.92, "atoms_around_the_adatom_A": "Pd 0.00 0.00 0.00; Ag -1.57 0.00 -2.02; Ag 1.57 0.00 -2.02; Ag -1.43 2.83 -1.83; Ag 1.43 -2.83 -1.83; Ag 1.43 2.83 -1.83; Ag -1.43 -2.83 -1.83; Ag 0.00 -1.45 -3.91; Ag 0.00 1.45 -3.91"}, "saddle of the exchange": {"energy_over_the_lowest_site_eV": 0.609, "nearest_neighbours_A": "2 Ag at 2.57, 1 Ag at 2.58, 1 Ag at 2.77, 1 Ag at 2.79", "height_over_the_clean_slab's_outermost_atom_A": 0.86, "most_displaced_atom_of_the_slab": "Ag, by 1.52 Å, with its neighbours 1 Pd at 2.58, 2 Ag at 2.61, 1 Ag at 2.90, 1 Ag at 2.92 Å", "adatom's_Bader_charge_e": -0.25, "adatom's_Hirshfeld_moment_muB": 0.0, "change_in_the_work_function_eV": 0.09, "adatom's_rough_share_of_the_motion_along_the_path": 0.43, "atoms_around_the_adatom_A": "Pd 0.00 0.00 0.00; Ag 2.12 -1.15 -0.87; Ag -1.15 2.12 -0.87; Ag -1.82 -1.82 0.05; Ag 1.88 1.88 -0.82; Ag 0.41 0.41 -2.73; Ag -2.42 0.49 -2.81; Ag 0.49 -2.42 -2.81"}, "end of the exchange": {"nearest_neighbours_A": "1 Ag at 2.69, 1 Ag at 2.77, 1 Ag at 2.78, 2 Ag at 2.79, 2 Ag at 2.83, 2 Ag at 2.92", "height_over_the_clean_slab's_outermost_atom_A": -0.14, "most_displaced_atom_of_the_slab": "Ag, by 2.59 Å, with its neighbours 1 Pd at 2.69, 2 Ag at 2.73, 1 Ag at 2.77 Å", "place": "in the place of the atom that it pushed out", "adatom's_Bader_charge_e": -0.26, "adatom's_Hirshfeld_moment_muB": 0.0, "change_in_the_work_function_eV": -0.1, "atoms_around_the_adatom_A": "Pd 0.00 0.00 0.00; Ag -1.36 -1.36 1.88; Ag 1.44 1.43 -1.89; Ag -1.45 -1.45 -1.87; Ag -1.46 1.44 -1.89; Ag 1.44 -1.46 -1.89; Ag -0.01 2.82 0.14; Ag 2.82 -0.01 0.14; Ag -2.91 0.05 0.14; Ag 0.05 -2.91 0.14; Ag 0.00 -0.01 -3.91; Ag 2.87 2.87 0.13; Ag -2.89 2.90 0.13; Ag 2.90 -2.89 0.13; Ag -2.90 -2.90 0.17"}}, "clean_surface": {"work_function_eV": {"r²SCAN+rVV10": 4.29, "PBEsol": 4.39, "RPBE": 4.06}, "top_layer's_d_band_centre_from_the_Fermi_level_eV": {"r²SCAN+rVV10": {"Ag": -4.38}}}, "free_atom": {"moment_muB": {"r²SCAN+rVV10": 0.0, "PBEsol": 0.0, "RPBE": 0.0}}, "run_times": ["r²SCAN+rVV10 relaxation of a bulk metal in the DFT code (1 atoms): 8 s on 8 vCPUs (AMD EPYC).", "r²SCAN+rVV10 relaxation of a clean slab (80 atoms): 456 s on 16 vCPUs (AMD EPYC).", "search for sites and paths on the learned potential PET-MAD-S v1.6.0 (81 atoms): 165 s on 8 vCPUs (AMD EPYC).", "r²SCAN+rVV10 single points that steer the search in the DFT code, 4 runs (81 atoms): 15 to 25 s each on one H100.", "search for sites and paths on the learned potential PET-MAD-S v1.6.0, corrected to the DFT points so far, 2 runs (81 atoms): 301 to 324 s each on 8 vCPUs (AMD EPYC).", "r²SCAN+rVV10 points that settle a minimum, and its search for lower states, in the DFT code, 2 runs (81 atoms): 45 to 65 s each on one H100.", "r²SCAN+rVV10 points that settle a saddle, and its search for lower states, in the DFT code, 2 runs (81 atoms): 49 to 51 s each on one H100.", "r²SCAN+rVV10 single point of a clean slab, with the search for lower states, in the DFT code (80 atoms): 440 s on 16 vCPUs (AMD EPYC).", "r²SCAN+rVV10 states of a free atom in the DFT code (1 atoms): 108 s on 8 vCPUs (AMD EPYC).", "r²SCAN+rVV10 single points for the adatom's vibrations in the DFT code, 2 runs (81 atoms): 26 to 28 s each on one H100.", "PBEsol relaxation of a bulk metal in the DFT code (1 atoms): 8 s on 8 vCPUs (AMD EPYC).", "PBEsol relaxation of a clean slab, 2 runs (80 atoms): 26 to 237 s each on 16 vCPUs (AMD EPYC).", "PBEsol single point of a clean slab, with the search for lower states, in the DFT code (80 atoms): 247 s on 16 vCPUs (AMD EPYC).", "PBEsol states of a free atom in the DFT code (1 atoms): 14 s on 8 vCPUs (AMD EPYC).", "PBEsol points that settle a minimum, and its search for lower states, in the DFT code (81 atoms): 27 s on one H100.", "PBEsol points that settle a saddle, and its search for lower states, in the DFT code, 2 runs (81 atoms): 36 to 42 s each on one H100.", "RPBE relaxation of a bulk metal in the DFT code (1 atoms): 8 s on 8 vCPUs (AMD EPYC).", "RPBE relaxation of a clean slab, 2 runs (80 atoms): 24 to 261 s each on 16 vCPUs (AMD EPYC).", "RPBE single point of a clean slab, with the search for lower states, in the DFT code (80 atoms): 280 s on 16 vCPUs (AMD EPYC).", "RPBE states of a free atom in the DFT code (1 atoms): 18 s on 8 vCPUs (AMD EPYC).", "RPBE points that settle a minimum, and its search for lower states, in the DFT code (81 atoms): 39 s on one H100.", "RPBE points that settle a saddle, and its search for lower states, in the DFT code, 2 runs (81 atoms): 37 to 48 s each on one H100."]}